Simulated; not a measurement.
{"formula": "SrMg3Pt2", "space_group": "C2/m", "property": "Bader charges", "method": {"name": "r²SCAN, with Bader's analysis of the density", "program": "our DFT code", "known_error": "In our tests on over 100 crystals, our DFT code's and VASP's mean charges of an element differed by 0.01 e in the median, and by about 0.3 e at most, in perchlorates, where our DFT code's match a calculation with all the electrons."}, "notes": ["Sites are numbered by element in the order of the structure's list, and are given only where an element's atoms differ by 0.05 e or more.", "A Bader charge is not an oxidation state: in a salt it's usually smaller, and in an alloy it also counts how the atoms share the space.", "Our own script averages the atoms' charges, and gives any maximum of the density on a bond between two like atoms of a non-metal or metalloid to those atoms.", "Electrons between the atoms, as in an electride, count as an atom's unless the density has a maximum there.", "The values leave out spin–orbit coupling."], "values": {"mean_charges_e": {"Sr": 1.38, "Mg": 1.47, "Pt": -2.89}, "charges_of_unlike_sites_e": {"Mg1": 1.4, "Mg2": 1.46, "Mg3": 1.51, "Mg4": 1.46, "Mg5": 1.47, "Pt1": -2.96, "Pt2": -3.13, "Pt3": -2.58}, "mean_basin_volumes_Å3": {"Sr": 19.9, "Mg": 7.3, "Pt": 43.9}}, "structure": {"cell": {"a": 17.615, "b": 4.27, "c": 10.771, "beta": 105.88}, "sites": [["Sr", "2a", 0, 0, 0], ["Sr", "4i", 0.1565, 0, 0.7074], ["Mg", "2d", 0, 0.5, 0.5], ["Mg", "4i", 0.0475, 0, 0.3381], ["Mg", "4i", 0.2178, 0, 0.3993], ["Mg", "4i", 0.323, 0, 0.0306], ["Mg", "4i", 0.3727, 0, 0.7892], ["Pt", "4i", 0.1962, 0, 0.1373], ["Pt", "4i", 0.3635, 0, 0.5447], ["Pt", "4i", 0.4693, 0, 0.2207]], "relaxed_in": "r²SCAN", "starting_structure": "a calculated one from the Alexandria database"}, "ground_state": {"method": "r²SCAN", "program": "our DFT code", "energy_above_hull_meV_per_atom": 37, "magnetic_order": "none"}, "run_times": {"this_property": ["Our DFT code, r²SCAN single point with Bader charges (18 atoms, 240 k-points): 23 s on 16 vCPUs (AMD EPYC)."]}}